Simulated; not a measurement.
{"formula": "TlNi2Se2", "space_group": "I4/mmm", "property": "magnetic ground state among collinear orders", "method": {"name": "r²SCAN", "program": "dft", "known_error": "On metals of V to Ni other than oxides and halides in our tests, it told rightly whether a magnet has a net moment or is an antiferromagnet in 82 of 96, made strong magnets' net moments 14% too large on average, and gave moments to 13 of 22 that have no magnetic order. Its competing phases and elements may have used one too. Put on one zero, their energies agreed within 0.13 meV per atom in nine of ten, but about one magnetic run in fifty ended in another state."}, "notes": ["The moments are spins alone, and a site's is that within a sphere whose radius is about 0.4 of its atom's shortest bond.", "The values with spin–orbit coupling rest on a further run, with no atom moved and the spins started along c. All the others leave it out.", "r²SCAN can give a metal moments that are too large, or that the real one lacks, and can choose the wrong order."], "caution": "Some of these results are doubtful; see the notes after them.", "structure": {"cell": {"a": 3.721, "c": 14.603}, "sites": [["Tl", "2a", 0, 0, 0], ["Ni", "4d", 0, 0.5, 0.25], ["Se", "4e", 0, 0, 0.3517]], "relaxed_in": "r²SCAN", "starting_structure": "a measured one from the Crystallography Open Database"}, "values": {"magnetic_order": "antiferromagnetic", "kind_of_order_is_decided_in_this_method": true, "net_moment_μB_per_formula_unit": 0.0, "site_moments_μB": {"Ni": [0.78, -0.78], "Se": [0.09, -0.09]}, "with_spin_orbit": {"sizes_of_spin_moments_μB": {"Ni": 0.78}}, "without_it_on_the_same_k_points": {"sizes_of_spin_moments_μB": {"Ni": 0.79}}, "list_of_orders": [{"order": "the ground state's order (spins opposed in none of the Ni–Ni pairs at 2.63 Å and all at 7.30 Å)", "energy_meV_per_magnetic_atom": -7.0}, {"order": "spins opposed in none of the Ni–Ni pairs at 2.63 Å and half at 7.30 Å", "energy_meV_per_magnetic_atom": -3.0}, {"order": "parallel spins", "energy_meV_per_magnetic_atom": 0}, {"order": "spins opposed in 1/4 of the Ni–Ni pairs at 2.63 Å and none at 7.30 Å", "energy_meV_per_magnetic_atom": 18.9}]}, "measured": ["Measurements find no magnetic order (quoted by Liu et al., arXiv:1811.00243, 2018)."], "ground_state": {"method": "r²SCAN", "program": "dft", "energy_above_hull_meV_per_atom": 39}, "notes_on_the_results": {"notes": ["By their coarse meshes of k-points, the list's energies can be several meV off.", "Its cell's c ends 9% longer than in the measured structure from which it began, which is beyond the usual error.", "Spins are parallel out to 5.88 Å, and opposed in all of the Ni–Ni pairs at 7.30 Å and in none at 7.44 Å. The spins form alternating (001) layers, 7.3 Å apart.", "This is the lowest state found from 17 collinear starts. The list's distances and energies, per Ni, are from rougher runs with fewer k-points, on the structure relaxed from parallel spins. With the two compared states relaxed and with the full k-points, this state lies 8.8 meV per Ni below parallel spins. The list leaves out further states, from +22 up."]}}